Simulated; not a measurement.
{"what": "Modifying a surface, as before an etch: added HCl, on a rearranged form of amorphous Al₂O₃ with OH", "coverage": "8 HCl molecules in the cell, which is 7.2 per nm²", "series": "The coverage changes, through 1, 2, 4, 6 and 8 in the cell.", "method": "Plane-wave PAW DFT in our DFT code, with a smooth cutoff centred on 570 eV, a Γ-centred 2×2 mesh, a dipole correction, and Gaussian smearing of 0.02 eV, extrapolated to zero. Slabs and gases were relaxed in r²SCAN+rVV10. RPBE, rev-vdW-DF2 and HSE06 are single points on the r²SCAN+rVV10 structures and lattice, and of those only rev-vdW-DF2 has dispersion. The cell keeps the untreated lattice, so a modified layer can be strained. Energies have no zero-point, thermal or spin–orbit terms, and none is a barrier. Each slab's energy had a search for lower electronic states, spin-polarised ones included (a lighter one in HSE06). Each gas is the lowest of a few shapes, in each functional's own lowest spin, which needn't be the measured ground state.", "starting_surface": "Al₃₆H₁₄O₆₁, over 110.9 Å². The slab was cut from a glass that the learned potential PET-MAD-S 1.6 quenched from the melt, and that r²SCAN+rVV10 relaxed to zero stress. Its lower part is held, and carries three split water molecules. That potential placed the water, and annealed the slab, and r²SCAN+rVV10 then chose among several forms. This is one patch of 1.1 nm² of one glass, whose sites differ from each other and from other patches'. All that, and any count in its name, describes the surface as it was first made. A further search with nothing added, on learned potentials and then in DFT, found a rearranged form, which is the start here. Its energy against the first, in eV a cell, is -0.96 in r²SCAN+rVV10, -0.97 in RPBE and -1.06 in rev-vdW-DF2. Back bonds broken: 7 Al–O. New ones: 8 Al–O. It has 2 fewer OH and 1 more H₂O. Some H has gone into the slab, down to 3.5 Å under the first form's top cation. Atoms other than H, N, O, S and halogens that lie over 1.2 Å from the first places that they best match: 1 Al (up to 1.3 Å). A real surface needn't have this form.", "search": "Basin hopping with short anneals, on the learned potentials PET-MAD-XS and PET-MAD-S (1.6), which have no spin, tried 10,023 structures, with the added atoms on the surface, in its bonds and beneath it. From the lowest, 200 more were tried on another learned potential. The lowest from a search that began on the surface as it was first made was a start and a candidate too. The lowest structures with other added elements were also tried here, first on a learned potential. The surface's own atoms could move, but none was added or lost. A structure didn't count if a molecule had come off (but for a hydride that hydrogen bonds hold), if two like added atoms had bonded, if one lay among the held atoms, or if it stood over 6 Å above the starting top. DFT calculated 21 of them and relaxed 16, with PET-MAD-S choosing the optimiser's steps. The lowest in this cell needn't be the real surface's form, nor one that it can reach.", "known_errors": "This surface's values haven't been checked against measurements. On elemental metals, r²SCAN+rVV10 overbound 14 measured adatoms by a mean 12% of their bonds (0.41 eV), and RPBE erred by 5%. Against nine measured enthalpies of reactions among main-group gases, the bare electronic energies were off by a mean 2% (0.16 eV) in r²SCAN+rVV10, 8% in RPBE, 5% in rev-vdW-DF2 and 2% in HSE06. Against four of tungsten's fluorides, which also lack spin–orbit coupling, r²SCAN+rVV10 overbound by a mean 7% (0.9 eV). Removal energies haven't been checked against measurements, and aren't etch rates. They can jump by several eV between coverages, with how well the hole heals. Of about 1,600 whose remaining atoms another calculation also reached, a fifth were over 10% lower with the rest in its lowest known form. RPBE's removal energies can be far below the others'. In one test each on Si, TiN and HfO₂, relaxing the slabs in RPBE at its own volume raised them by 1, 5 and 19% (up to 0.65 eV), which closed under a fifth of that difference. A second search, twice as hard and from another seed, ended over 0.05 eV a cell above or below the first in 3 of 78 plain overlayers, and in 33 of 76 rebuilt layers. Those 33 differed by a median 3% of the mean reaction energy (0.04 eV), and four by over 10%. On the same structures and one k-point, VASP differed from our DFT code by a mean 0.7% in both 173 reaction energies (0.01 eV) and 100 removal energies (0.03 eV). Lower structures can still have been missed. A rebuilt layer's shift of levels depends on the structure that its search ended in, which all the methods share. In 76 such layers a second search moved it by a mean 22% (0.24 eV) in r²SCAN+rVV10, and by up to 2 eV, with a change of sign. It moved 78 plain overlayers' shifts by a mean 4%, and seven of those by 0.05 to 0.5 eV.", "lowest_structure_in_r²SCAN+rVV10": "Back bonds broken in the cell: 3. Added atoms that lie beneath a neighbour, other than H on N, O or a halogen: 0. Atoms other than H, N, O, S and halogens that lie over 1.2 Å from the starting places that they best match: 1 Al (up to 3.6 Å; 1 lifted by over 1.5 Å, and at most 2.3). Still whole: 2 of the 8 HCl. New bonds to the starting surface's terminal groups aren't counted, though those can take part. Formed, and still on the surface: 2 H₂O (2 bonded to an atom of the surface).", "reaction_energies_eV (negative is downhill)": [{"reaction": "HCl(g) → HCl(surface, split or whole)", "mean_from_the_starting_surface": {"r²SCAN+rVV10": -0.9, "RPBE": -0.35, "rev-vdW-DF2": -0.78, "HSE06": -0.66}, "methods_on_its_sign": "they agree", "mean_from_6_to_8_in_the_cell": {"r²SCAN+rVV10": -0.4, "RPBE": 0.06, "rev-vdW-DF2": -0.33, "HSE06": -0.18}}], "taking_off_an_atom": {"about": "The energy to take one atom of the surface into the gas, alone or with ligands from within 5 Å. PET-MAD-S ranked up to 12 unlike atoms that have enough within that reach, mostly with only their own and the nearest others, and DFT relaxed what the easiest of those left behind. That had no further search, so each value is an upper bound on its reaction's energy in this cell. A lone atom was taken from a modified site. Bonds and moves are net changes, since a like atom can drop into the hole. Only these products were tried.", "from_this_surface": [{"leaves_as": "AlCl₃(g)", "its_unpaired_electrons_in_r²SCAN+rVV10": 0, "energy_eV": {"r²SCAN+rVV10": 2.54, "RPBE": 0.9, "rev-vdW-DF2": 2.27, "HSE06": 1.72}, "methods_on_the_sign": "they agree", "bonds_cut": {"Al–O": 4, "Cl–H": 1}, "net_bonds_gained_by_the_rest": {"Al–O": 1, "O–H": 1, "Al–Cl": -1}, "its_ligands": "It had 1 of its 3 ligands, and took 2 from other atoms.", "atoms_tried": 6, "largest_move_of_the_rest_Å": 3.74, "with_the_rest_in_its_lowest_known_form": {"about": "Another calculation reached a lower structure of the remaining atoms, by taking AlCl₃ off the surface with added HCl (8 in the cell), in another structure of that surface. Getting there from this one may take several hops, which weren't calculated.", "energy_eV": {"r²SCAN+rVV10": 2.3, "RPBE": 0.4, "rev-vdW-DF2": 1.96, "HSE06": 1.22}}}, {"leaves_as": "H₂O(g)", "its_unpaired_electrons_in_r²SCAN+rVV10": 0, "energy_eV": {"r²SCAN+rVV10": 1.2, "RPBE": 0.55, "rev-vdW-DF2": 1.06, "HSE06": 0.91}, "methods_on_the_sign": "they agree", "bonds_cut": {"Al–O": 1}, "its_ligands": "It had 2 of its 2 ligands already.", "atoms_tried": 12, "largest_move_of_the_rest_Å": 1.23}]}, "the_modified_layer": {"about": "All in r²SCAN+rVV10, as means over each group. For the surface's own atoms, two numbers are the values before and after the modification. Bonds are judged by distance. A back bond joins two of the starting surface's atoms, other than H and terminal groups, and counts as broken once it's 25% longer or another atom has gone into it. ICOHP (more negative for a stronger covalent bond, and not a bond energy) and the bond order ICOBI come from our DFT code's own, still provisional projection, and compare only between bonds of the same elements. Bader's charges are left out where their basins are in doubt. Löwdin's depend on the projection, and show only trends.", "added_atoms": [{"atoms": "5 Cl, bonded to 1 Al", "height_over_those_Å": 1.13, "Bader_charge_e": -0.79, "Löwdin_charge_e": -0.32, "Cl–Al": {"length_Å": 2.23, "range_Å": [2.14, 2.38], "ICOHP_eV": -5.89, "ICOBI": 0.68}}, {"atoms": "2 Cl, bonded to 1 H", "height_over_those_Å": 0.29, "Bader_charge_e": -0.4, "Löwdin_charge_e": -0.2, "Cl–H": {"length_Å": 1.326, "range_Å": [1.3, 1.35], "ICOHP_eV": -7.24, "ICOBI": 0.8}}, {"atoms": "1 Cl, held by hydrogen bonds alone", "Bader_charge_e": -0.71, "Löwdin_charge_e": -0.47}, {"atoms": "6 H, bonded to 1 O", "height_over_those_Å": 0.72, "Bader_charge_e": 0.63, "Löwdin_charge_e": 0.39, "H–O": {"length_Å": 0.986, "ICOHP_eV": -8.77, "ICOBI": 0.71}}, {"atoms": "2 H, bonded to 1 Cl", "height_over_those_Å": -0.29, "Bader_charge_e": 0.37, "Löwdin_charge_e": 0.24, "H–Cl": {"length_Å": 1.326, "range_Å": [1.3, 1.35], "ICOHP_eV": -7.24, "ICOBI": 0.8}}], "lowest_and_highest_added_atom_over_the_starting_top_Å": [-2.89, 2.11], "mean_distance_to_the_nearest_like_added_atom_Å": {"Cl": 3.4, "H": 2.84}, "the_surface's_atoms": [{"atoms": "2 Al, bonded to 1 Cl of the added atoms", "rise_Å": 0.19, "Bader_charge_e": [2.58, 2.58], "change_of_Löwdin_charge_e": -0.15, "back_bonds_an_atom": {"before": 3.5, "kept": 3.5}, "kept_back_bonds": {"to": "O", "length_Å": [1.777, 1.837], "ICOHP_eV": [-6.05, -5.41], "ICOBI": [0.578, 0.497]}}, {"atoms": "1 lifted Al, bonded to 3 Cl of the added atoms", "rise_Å": 2.26, "Bader_charge_e": [2.57, 2.5], "change_of_Löwdin_charge_e": -0.36, "back_bonds_an_atom": {"before": 3.0, "kept": 1.0, "broken": 2.0}, "kept_back_bonds": {"to": "O", "length_Å": [1.832, 1.787], "ICOHP_eV": [-5.55, -5.38], "ICOBI": [0.533, 0.539]}}, {"atoms": "6 O, bonded to 1 H of the added atoms", "rise_Å": -0.01, "Bader_charge_e": [-1.62, -1.47], "change_of_Löwdin_charge_e": 0.13, "back_bonds_an_atom": {"before": 1.8, "kept": 1.3, "broken": 0.5}, "kept_back_bonds": {"to": "Al", "length_Å": [1.828, 1.821], "ICOHP_eV": [-5.92, -5.53], "ICOBI": [0.563, 0.487]}}], "broken_back_bonds_in_the_cell": 3, "held_by_hydrogen_bonds_alone": {"HCl": 2, "Cl⁻": 1}}, "levels_eV": {"about": "The edges are the highest filled and lowest empty levels on the mesh, from the vacuum over the top face. The whole slab's are often states of its untreated back, so the upper half's take only levels with a third or more of their weight above about the starting slab's middle, and can jump by 1 eV or more as a level crosses that share. They are a thin slab's, which may be surface states, and aren't the bulk's ionisation energy or electron affinity.", "edges": {"r²SCAN+rVV10": {"before": {"whole_slab": [-5.89, -1.68], "upper_half": [-5.89, -1.68]}, "after": {"whole_slab": [-7.71, -3.26], "upper_half": [-7.71, -3.26]}}, "HSE06": {"before": {"whole_slab": [-6.72, -1.47], "upper_half": [-6.72, -1.47]}, "after": {"whole_slab": [-8.59, -3.06], "upper_half": [-8.59, -2.37]}}}, "rise_of_the_vacuum_level_over_the_held_atoms'_potential": {"r²SCAN+rVV10": 1.81, "RPBE": 1.8, "rev-vdW-DF2": 1.71, "HSE06": 1.85}}, "other_structures": {"others_that_r²SCAN+rVV10_relaxed_to_within_0.01_to_0.2_eV_a_cell": 9, "some_with_other_sites_or_bonds (which needn't be the next lowest)": [{"r²SCAN+rVV10_energy_above_this_one_eV_a_cell": 0.27, "added_atoms": "6 H bonded to 1 O; 3 Cl bonded to 1 Al; 3 Cl held by hydrogen bonds alone; 2 Cl bonded to 1 H; 2 H bonded to 1 Cl. Broken bonds of the surface's own: 3."}]}, "structure": {"about": "Relaxed in r²SCAN+rVV10, in Cartesian Å, and without its 54 deepest atoms.", "cell": [[10.363, 0.0, 0.0], [-0.074, 10.699, 0.0], [0.0, 0.0, 31.0]], "added": ["Cl 8.09 5.47 15.80", "H 7.91 4.19 15.65", "Cl 7.50 2.09 15.21", "Cl 1.43 0.04 14.41", "H 1.85 9.55 13.99", "H 6.94 5.89 13.95", "Cl 4.70 3.72 13.82", "Cl 0.27 3.33 13.64", "Cl 4.91 0.31 13.62", "Cl 2.72 7.98 13.26", "Cl 7.66 9.29 13.20", "H 8.67 0.22 12.80", "H 3.74 9.82 12.12", "H 3.65 4.00 11.95", "H 6.67 9.84 11.61", "H 0.11 9.98 10.79"], "others": ["Al 6.10 2.11 13.60", "H 9.99 0.84 13.39", "H 6.64 7.26 13.28", "O 6.63 6.30 13.12", "H 9.18 4.97 12.76", "O 9.30 0.98 12.71", "H 1.32 2.39 12.33", "O 8.45 4.50 12.32", "H 8.66 7.77 12.30", "Al 8.88 2.74 12.21", "H 1.89 0.95 12.14", "O 7.08 2.29 12.12", "H 0.68 8.02 12.01", "O 8.93 6.97 11.80", "O 1.64 1.75 11.63", "Al 7.52 5.79 11.40", "O 3.60 9.74 11.15", "O 3.21 3.98 11.08", "O 0.84 8.21 11.07", "O 6.07 4.64 10.98", "Al 2.67 8.18 10.90", "O 3.46 6.58 10.76", "O 6.38 7.11 10.73", "O 4.71 1.81 10.67", "Al 6.20 2.91 10.67", "O 6.32 9.92 10.66", "O 0.60 5.56 10.65", "O 9.60 2.77 10.57", "Al 4.89 0.11 10.36", "Al 5.10 5.98 10.30", "Al 2.25 5.23 10.26", "Al 9.85 7.07 10.23", "O 10.18 10.64 10.15", "Al 3.11 2.54 9.91", "Al 0.56 1.65 9.84", "Al 6.95 8.43 9.81", "Al 10.09 4.30 9.71", "O 8.64 5.65 9.68", "O 8.66 8.54 9.64", "O 1.42 3.30 9.47", "O 2.31 0.97 9.41", "O 6.96 2.58 9.18", "O 2.47 8.60 9.04", "Al 9.16 10.02 8.77", "O 4.16 3.34 8.64", "O 4.55 10.50 8.60", "O 5.23 5.82 8.60", "O 2.48 5.67 8.55", "H 5.05 2.98 8.53", "O 0.09 7.06 8.50", "Al 2.73 10.28 8.49", "O 7.61 0.05 8.28", "O 9.79 1.30 8.27", "O 6.23 8.37 8.16", "Al 1.79 7.21 8.08", "Al 8.01 1.81 8.07", "O 9.97 4.45 7.88"]}, "run_times": ["r²SCAN+rVV10 relaxation of the starting surface in our DFT code, with other functionals' single points, 2 runs (111 atoms): 386 to 789 s each on 16 vCPUs (AMD EPYC, Intel Xeon).", "r²SCAN+rVV10 relaxations of a gas in our DFT code, with other functionals' single points, 3 runs (2 to 4 atoms): 64 to 800 s each on 8 vCPUs (AMD EPYC).", "r²SCAN+rVV10 relaxations with the treatment undone, in our DFT code (111 atoms): 114 s on 16 vCPUs (AMD EPYC).", "HSE06 single points in our DFT code, from r²SCAN+rVV10's states, 2 runs (111 to 127 atoms): 566 to 2,698 s each on 32 vCPUs (AMD EPYC 9755, Intel Xeon).", "basin hopping on the learned potentials PET-MAD-XS and PET-MAD-S (1.6), 2 runs (127 atoms): 4,094 to 4,757 s each on 16 vCPUs (AMD EPYC).", "random changes to structures, with no calculation: 8 s on 4 vCPUs (Intel Xeon).", "relaxations with a learned potential, and not DFT, 2 runs (127 atoms): 6 to 38 s each on one shared H100.", "r²SCAN+rVV10 relaxations of a coverage's candidates in our DFT code, with other functionals' single points (127 atoms): 4,714 s on 16 vCPUs (AMD EPYC 9755).", "r²SCAN+rVV10 relaxations of the surfaces that products leave behind, in our DFT code, with other functionals' single points (124 atoms): 1,702 s on 16 vCPUs (Intel Xeon)."]}